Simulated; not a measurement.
{"formula": "Ni3Fe2V(PO4)6", "space_group": "R3", "property": "Bader charges", "method": {"name": "r²SCAN+U (U = 2.4 eV on Ni, 2.5 eV on Fe and 1 eV on V), with Bader's analysis of the density", "program": "our DFT code", "known_error": "In our tests on over 100 crystals, our DFT code's and VASP's mean charges of an element differed by 0.01 e in the median, and by about 0.3 e at most, in perchlorates, where our DFT code's match a calculation with all the electrons."}, "notes": ["Sites are numbered by element in the order of the structure's list, and are given only where an element's atoms differ by 0.05 e or more.", "A Bader charge is not an oxidation state: in a salt it's usually smaller, and in an alloy it also counts how the atoms share the space.", "Our own script averages the atoms' charges, and gives any maximum of the density on a bond between two like atoms of a non-metal or metalloid to those atoms.", "Electrons between the atoms, as in an electride, count as an atom's unless the density has a maximum there.", "The remaining notes are on the crystal's structure and ground state.", "r²SCAN+U can choose the wrong magnetic order, or give one to a crystal that really has none."], "caution": "The crystal's structure or ground state is in some doubt; see the notes after the results.", "values": {"mean_charges_e": {"Ni": 1.5, "Fe": 2.05, "V": 2.43, "P": 3.89, "O": -1.43}, "charges_of_unlike_sites_e": {"O1": -1.41, "O2": -1.48, "O3": -1.27, "O4": -1.48, "O5": -1.45, "O6": -1.47, "O7": -1.43, "O8": -1.47}, "mean_basin_volumes_Å3": {"Ni": 8.4, "Fe": 8.4, "V": 6.3, "P": 2.9, "O": 14.6}}, "structure": {"cell": {"a": 8.545, "c": 19.934}, "sites": [["Ni", "3a", 0, 0, 0], ["Ni", "3a", 0, 0, 0.2144], ["Ni", "3a", 0, 0, 0.4979], ["Fe", "3a", 0, 0, 0.3586], ["Fe", "3a", 0, 0, 0.8581], ["V", "3a", 0, 0, 0.709], ["P", "9b", 0.0377, 0.6692, 0.7728], ["P", "9b", 0.0375, 0.3689, 0.2706], ["O", "9b", 0.0041, 0.8368, 0.7796], ["O", "9b", 0.0164, 0.186, 0.2907], ["O", "9b", 0.0194, 0.1898, 0.6659], ["O", "9b", 0.1315, 0.6743, 0.8366], ["O", "9b", 0.1359, 0.6784, 0.7093], ["O", "9b", 0.1485, 0.4559, 0.2102], ["O", "9b", 0.1616, 0.6719, 0.0952], ["O", "9b", 0.1665, 0.4836, 0.5938]], "relaxed_in": "r²SCAN+U (U = 2.4 eV on Ni, 2.5 eV on Fe and 1 eV on V)", "starting_structure": "a calculated one from the Alexandria database"}, "ground_state": {"method": "r²SCAN+U", "program": "our DFT code", "energy_above_hull_meV_per_atom": 109, "magnetic_order": "ferrimagnetic", "kind_of_order_is_decided_in_this_method": false}, "notes_on_the_results": {"notes": ["The remaining notes are on the crystal's structure and ground state.", "The magnetic order is undecided, since the lowest states are too close to rank with confidence.", "The ground state's Fermi level lies about 0.1 eV below a gap of about 1.0 eV, with 1 hole between them for every 36 atoms.", "The crystal comes out as a metal with its U, which suits insulators: a U favours moments, and an order of charges or orbitals that would open a gap can be missed."]}, "run_times": {"this_property": ["Our DFT code, r²SCAN+U single point with Bader charges (36 atoms, 6×6×6 k-mesh, spin-polarised): 5.7 min on 16 vCPUs (Intel Xeon)."]}}